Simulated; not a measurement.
{"formula": "K2RuONBr5", "space_group": "Pnma", "property": "relaxed structure and formation energy", "method": {"name": "r²SCAN+rVV10", "program": "dft"}, "notes": ["A learned potential took the relaxation's first steps, and DFT finished it. No distortion of lower symmetry was looked for, except any that an order of spins or orbitals brings, so the crystal may be unstable against one.", "The hull is built from a list of measured and predicted phases of these elements, in the same method. Most of those were relaxed by a learned potential and then loosely by DFT, which in a few left the potential's cell as it was.", "In our tests the cohesive energies of 22 transition metals missed by 0.4 eV per atom on average, and a compound carries its elements' errors in proportion.", "A label such as Br1 counts that element's sites, in the structure's order.", "Our list of phases has no other structure of this formula, so none was compared.", "The gap of a halide in r²SCAN+rVV10 is typically 25 to 35% too narrow, by our tests."], "values": {"formation_energy_eV_per_atom": -1.094, "energy_above_hull_meV_per_atom": 7, "cohesive_energy_eV_per_atom": 3.45, "band_gap_eV": 1.94, "gap_is_direct": true, "least_direct_gap_eV": 1.94, "density_g_per_cm3": 3.82, "volume_Å3_per_atom": 26.44, "magnetic_order": "none", "dimensions_of_bonding": 3, "is_polar": false, "nearest_neighbours_Å": {"O–N": 1.14, "Ru–N": 1.72, "Ru–Br": 2.53, "K–Br": 3.37}, "neighbours": {"K": "10 Br at 3.37 to 3.86 Å", "Ru": "1 N at 1.72 Å and 5 Br (4 at 2.53 and 1 at 2.54 Å) [RuNBr₅ octahedron, uneven bonds, angles 87 to 97°]", "O": "1 N at 1.14 Å", "N": "1 O at 1.14 Å and 1 Ru at 1.72 Å (O–N–Ru 173°)", "Br1, Br2, Br3 and Br4": "1 Ru at 2.53 to 2.54 Å and 4 K at 3.37 to 3.86 Å"}, "shortest_distances_of_other_pairs_Å": {"K–O": 4.07, "K–N": 4.15}, "lowest_mixture_of_other_formulas": [{"formula": "K2RuBr6", "space_group": "I4/mmm", "share_of_atoms": 0.45, "formation_energy_eV_per_atom": -1.124, "structure_is_by_analogy": true}, {"formula": "KBr3", "space_group": "Pnma", "share_of_atoms": 0.2, "formation_energy_eV_per_atom": -1.036, "structure_is_by_analogy": true}, {"formula": "RuO2", "space_group": "P4_2/mnm", "share_of_atoms": 0.15, "formation_energy_eV_per_atom": -1.236, "structure_is_from": "the Materials Project"}, {"formula": "N2", "space_group": "P4_2/mnm", "share_of_atoms": 0.1, "formation_energy_eV_per_atom": -0.047, "structure_is_from": "the Materials Project"}, {"formula": "KBr", "space_group": "Fm-3m", "share_of_atoms": 0.1, "formation_energy_eV_per_atom": -1.979, "structure_is_from": "the Materials Project"}], "energy_above_that_mixture_meV_per_atom": 7}, "structure": {"cell": {"a": 13.633, "b": 10.778, "c": 7.199}, "sites": [["K", "8d", 0.1424, 0.0014, 0.1532], ["Ru", "4c", 0.1081, 0.25, 0.6779], ["O", "4c", 0.4587, 0.25, 0.1006], ["N", "4c", 0.0137, 0.25, 0.5193], ["Br", "4c", 0.0018, 0.25, 0.9664], ["Br", "4c", 0.2255, 0.25, 0.4036], ["Br", "4c", 0.2573, 0.25, 0.8861], ["Br", "8d", 0.1114, 0.0152, 0.6862]], "relaxed_in": "r²SCAN+rVV10", "before_relaxation": {"source": "a calculated one from the Materials Project", "space_group": "Pnma", "cell": {"a": 14.318, "b": 11.064, "c": 7.431}, "sites": [["K", "8d", 0.1446, 0.0005, 0.1526], ["Ru", "4c", 0.1091, 0.25, 0.6788], ["O", "4c", 0.4603, 0.25, 0.0867], ["N", "4c", 0.0174, 0.25, 0.5256], ["Br", "4c", 0.0041, 0.25, 0.9582], ["Br", "4c", 0.2241, 0.25, 0.414], ["Br", "4c", 0.2502, 0.25, 0.8862], ["Br", "8d", 0.1136, 0.0191, 0.6888]]}}, "notes_on_the_results": {"notes": ["The formation energy is relative to bcc K, hcp Ru, O₂ molecules, N₂ molecules and solid Br₂.", "The relaxed crystal is itself among the listed phases, one from the Materials Project, and the Materials Project or the COD lists a sample in its space group.", "No moments survive from a start with parallel spins.", "The band gap is direct, at a point near k = (0, 0, 0.23). The valence bands are as high at Γ, to within 0.01 eV. Here k is in the reciprocal axes of the conventional cell."], "on_the_method": {"known_error": "On compounds with a large volume per atom in our tests, it missed measured formation enthalpies by 0.06 eV per atom and volumes by 1.7% on average. Its competing phases and elements may have used any of our builds. Put on one zero, their energies agreed within 0.13 meV per atom in nine of ten, but about one magnetic run in fifty ended in another state."}}, "run_times": {"relaxation_and_ground_state": ["The learned potential PET-MAD, first guess at the structure, which DFT may not use (40 atoms): 11 s on 4 vCPUs (Intel Xeon).", "r²SCAN+rVV10 single point, 2 runs (40 atoms): 19 s (54 k-points) and 26 s (12 k-points, spin-polarised) on 16 vCPUs (AMD EPYC).", "r²SCAN+rVV10 relaxation (40 atoms, 12 k-points, 7 steps): 25 s on 16 vCPUs (AMD EPYC).", "r²SCAN+rVV10 single point with band energies, 3 runs (40 atoms, 12 k-points): from 10 s (bands at 13 k-points) to 47 s (bands at 28 k-points) on 16 vCPUs, summing to 77 s.", "Together these used 40 vCPU-minutes."]}}